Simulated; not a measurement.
{"formula": "CaPdPtAl2", "space_group": "P4/nmm", "property": "optical response and colour of a metal", "method": {"name": "r²SCAN", "program": "dft", "known_error": "In our tests on 21 metals, its reflectance near 633 nm missed the measured one by 4 percentage points in the median, but by 19 to 28 in copper, TiN and AuAl₂, and in an earlier test by 38 in VN."}, "notes": ["The spectrum is that of independent particles, without local fields or spin–orbit coupling. The free electrons' damping isn't calculated, but taken as 0.1 eV. The transitions between bands are smeared by 0.1 eV, and their lifetimes, which would smooth peaks and dips, are left out.", "A reflectance is a flat surface's at normal incidence, and the colour is that of its mirror reflection in daylight. They and ε are means over polarisations. The film is free-standing and has that mean ε, and the sunlight is AM1.5G. The sphere is far smaller than the wavelength, and a value for a range is a mean over photon energy.", "The lowest plasmon is taken as the first energy at which ε₁ rises through zero with an ε₂ under 2, or under 5 if that zero is sharp. The strongest peak of energy loss can lie far higher. Over 8 eV ε₁ often grazes zero, so the plasmon can be many eV wide, and another zero could have counted. Its energy hasn't been tested against measurement."], "structure": {"origin_choice": 2, "cell": {"a": 4.303, "c": 10.117}, "sites": [["Ca", "2c", 0.25, 0.25, 0.2477], ["Pd", "2a", 0.75, 0.25, 0], ["Pt", "2c", 0.25, 0.25, 0.6325], ["Al", "2b", 0.75, 0.25, 0.5], ["Al", "2c", 0.25, 0.25, 0.8759]], "relaxed_in": "r²SCAN", "starting_structure": "a guess, made by putting other elements into a known structure and scaling its cell"}, "values": {"unscreened_plasma_energy_of_free_electrons_eV": 4.85, "least_unscreened_plasma_energy_over_polarisations_eV": 3.98, "polarisation_of_plasmon_and_onset": "across c", "lowest_plasmon_eV": 11.38, "interband_onset_eV": null, "reflectance_percent": {"450 nm": 61, "550 nm": 67, "633 nm": 71, "650 nm": 72}, "permittivity_at_633_nm": {"ε1": -13, "ε2": 11}, "interband_ε2": {"0.5 eV": 105, "0.75 eV": 74, "1 eV": 37, "1.25 eV": 28, "1.5 eV": 18, "2 eV": 11, "3 eV": 5.2, "5 eV": 5.6}, "plasmonic_quality_−ε1/ε2_at_633_nm": 1.2, "colour_CIELAB": {"L*": 85, "a*": 1, "b*": 6, "C*": 6}, "sunlight_absorbed_by_an_opaque_piece_percent": 28, "daylight_through_a_10_nm_film_percent": 38, "width_of_hyperbolic_range_eV": 0.0, "absorption_of_a_small_sphere_in_water_um2_per_um3": {"400 to 700 nm": 30, "700 to 1350 nm": 4.0}, "mean_interband_ε2_from_800_to_2500_nm": 48}, "ground_state": {"method": "r²SCAN", "program": "dft", "energy_above_hull_meV_per_atom": 2, "magnetic_order": "none"}, "notes_on_the_results": {"notes": ["The free electrons' plasma energy is 4.85 eV (5.2 across c and 4.0 along c). The plasmon is given for light polarised across c, where the crystal conducts best. That polarisation's ε₁ first rises through zero at 4.70 eV, but with an ε₂ of 4.1 that is too damped to count as a plasmon. With such a loss a zero counts only if its width is under a fifth of its energy, and this one's width is 2.05 eV. The lowest zero that is sharp, or has little loss, is the plasmon at 11.38 eV.", "For light polarised across c, the ε₂ of the transitions between bands is already over 1 at 0.3 eV, the lowest energy that is looked at, so no onset is given. A clear window, in which it stays under 1 just above the plasmon, is looked for only where the plasmon lies under 5 eV.", "At 633 nm, by axis, ε is −9.5 + 11i across c and −20 + 12i along c. Depending on the polarisation, it reflects 66% across c and 81% along c, a contrast of 15 points.", "Between 0.5 and 5 eV, a small sphere of it in water absorbs with its most prominent peak at 3.12 eV, where its cross-section for each volume is 70 μm² per μm³ and ε is −3.1 + 3.4i for the polarisation that absorbs most. The sphere's plasmon needs ε₁ near −3.5 and a small ε₂.", "From 3.86 eV to 4.62 eV, ε₁ is negative for one polarisation and positive for another, and that is the widest of several such stretches. But to count as hyperbolic it has to be larger in size than ε₂ in both, and no such range is 0.05 eV wide. Within that stretch it comes nearest at 4.44 eV, where ε is −0.65 + 4.3i across c and 0.62 + 5.9i along c."]}, "run_times": {"this_property": ["r²SCAN single point with independent-particle optics (10 atoms, 294 k-points, 147-point k-mesh for the optics, 141 bands, k·p interpolation between the k-points): 85 s on 4 vCPUs (AMD EPYC)."]}}